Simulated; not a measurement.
{"formula": "Sr2Ag9In3", "space_group": "Cmcm", "property": "plasma frequency and Fermi velocity", "method": {"name": "r²SCAN", "program": "The DFT code and BoltzTraP2 26.3.1", "known_error": "In our tests on 28 metals, its plasma frequencies missed the measured ones by 13% in the median and were mostly too high, most of all in the magnets Fe and FeSn, at 1.7 and 2.6 times the measured."}, "notes": ["BoltzTraP2 interpolated the bands from 2950 irreducible k-points. The sums over the Fermi surface are at 300 K, without spin–orbit coupling. The plasma frequency is Drude's, unscreened. All electrons are taken to have one mean free path λ, which isn't calculated. Correlations that make electrons heavier are left out."], "structure": {"cell": {"a": 14.358, "b": 8.602, "c": 9.853}, "sites": [["Sr", "8g", 0.1539, 0.1698, 0.25], ["Ag", "4c", 0, 0.8454, 0.25], ["Ag", "8f", 0, 0.3406, 0.0219], ["Ag", "8g", 0.0961, 0.5455, 0.25], ["Ag", "16h", 0.164, 0.1819, 0.5898], ["In", "4a", 0, 0, 0], ["In", "8e", 0.3141, 0, 0]], "relaxed_in": "r²SCAN", "starting_structure": "a calculated one from the Alexandria database"}, "values": {"plasma_frequency_eV": 3.73, "rms_fermi_velocity_1e5_m_per_s": 5.85, "resistivity_times_mean_free_path_1e-16_ohm_m2": 22.3, "lowest_plasma_frequency_eV": 3.54, "highest_plasma_frequency_eV": 3.87, "resistivity_times_mean_free_path_along_best_axis_1e-16_ohm_m2": 20.9, "resistivity_times_mean_free_path_along_worst_axis_1e-16_ohm_m2": 24.8}, "ground_state": {"method": "r²SCAN", "program": "dft", "energy_above_hull_meV_per_atom": 16, "magnetic_order": "none"}, "notes_on_the_results": {"notes": ["The plasma frequency is 3.87 eV along b, 3.76 along c and 3.54 along a, with a root mean square of 3.73. On their own k-mesh, these sums have 0.34 states per eV and atom at the Fermi level.", "The resistivity times λ is 20.9 × 10⁻¹⁶ Ω m² along c, 21.5 along b and 24.8 along a, with a harmonic mean of 22.3."]}, "run_times": {"this_property": ["r²SCAN single point with band energies, 16 runs (28 atoms, 72 k-points): from 18 s (bands at 32 k-points) to 11 min (bands at 320 k-points) on 16 vCPUs, summing to 39 min.", "BoltzTraP2, band interpolation and Boltzmann transport, 6 runs (28 atoms): from 3 s (8 bands, 32 irreducible k-points) to 55 s (9 bands, 2,950 irreducible k-points) on 4 vCPUs (AMD EPYC), summing to 81 s.", "Together these used 11 vCPU-hours."]}}